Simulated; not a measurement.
{"formula": "MnN", "space_group": "P6_3/mmc", "property": "electric field gradients and quadrupole couplings", "method": {"name": "r²SCAN", "program": "dft", "known_error": "In our tests on 74 crystals, none a known magnet or with a U, 83 quadrupole couplings lay typically 10% from the measured ones, but small ones can be far off, and in four salts with nearly degenerate d orbitals Fe's Mössbauer splittings were mostly 1.6 to 3 times too large."}, "notes": ["The gradients are for atoms at rest. Vzz is the tensor's principal value of largest size. A coupling is the size of eQVzz/h, for the isotope's tabulated quadrupole moment Q (Stone, IAEA, INDC(NDS)-0833, 2021).", "The gradients are those of the magnetic state, whose order, uneven filling of the orbitals or slight distortion can give a site a gradient or an asymmetry that the structure's symmetry forbids. Where it makes a site's atoms differ, the largest is given. An NQR line leaves out the hyperfine field of that order, which would split it.", "The remaining notes are on the crystal's structure and ground state.", "r²SCAN can give a metal moments that are too large, or that the real one lacks, and can choose the wrong order.", "r²SCAN's large moments on Mn made several metals' volumes over 5% too large in our tests."], "caution": "Some of these results are doubtful; see the notes after them.", "values": {"sites": {"Mn": {"Vzz_1e21_V_per_m2": -2.31, "asymmetry": 0.02, "Vzz_axis": "along c", "isotope": "55Mn", "quadrupole_coupling_size_MHz": 18.4, "highest_NQR_line_MHz": 5.52}, "N": {"Vzz_1e21_V_per_m2": -1.41, "asymmetry": 0.97, "isotope": "14N", "quadrupole_coupling_size_MHz": 0.697, "highest_NQR_line_MHz": 0.692}}}, "structure": {"cell": {"a": 2.899, "c": 5.076}, "sites": [["Mn", "2a", 0, 0, 0], ["N", "2c", "1/3", "2/3", 0.25]], "relaxed_in": "r²SCAN", "starting_structure": "a guess, made by putting other elements into a known structure and scaling its cell"}, "ground_state": {"method": "r²SCAN", "program": "dft", "energy_above_hull_meV_per_atom": 126, "magnetic_order": "antiferromagnetic"}, "notes_on_the_results": {"notes": ["Among the atoms of Mn, Vzz lies along 2 different directions.", "By Löwdin's projections, Mn's d orbitals hold 5.35 electrons, and dxy + dx²−y² − (dxz + dyz)/2 − dz² is −0.05, with z along the axis of Vzz. These counts move charge from anions to cations, so they compare only between sites with like neighbours, and to about 0.03 electron. A positive imbalance makes Vzz more positive, but uneven p orbitals, which aren't counted, often outweigh it.", "At N, a coarser mesh of k-points may change the gradient by up to a quarter, or by 0.04 × 10²¹ V/m² where it is small.", "Where the asymmetry is near 1, Vzz's sign and axis say little.", "The remaining notes are on the crystal's structure and ground state.", "The crystal lies 126 meV per atom above another structure of this formula, one from the Materials Project in space group Fm-3m.", "A non-collinear magnetic order, of which none was calculated, is likely to be lower.", "In its magnetic order, a distortion shifts atoms by up to 0.05 Å, which is averaged out in the structure that is given."]}, "run_times": {"this_property": ["r²SCAN single point with electric field gradients, 2 runs (16 atoms, spin-polarised): 25 s (588 k-points) and 51 s (1,296 k-points) on 16 vCPUs (AMD EPYC).", "r²SCAN single point (16 atoms, 2,016 k-points, spin-polarised): 1.8 min on 16 vCPUs (AMD EPYC).", "Together these used 49 vCPU-minutes."]}}